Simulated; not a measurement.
{"formula": "Al2SnO(BO3)2", "space_group": "R32", "property": "Raman spectrum", "method": {"name": "harmonic modes at Γ, from force constants, Born charges and Raman tensors by perturbation theory in r²SCAN, with Placzek's formula for a powder's areas at 532 nm and 300 K, off resonance", "program": "The DFT code, with our own scripts for the modes, their symmetries and their areas", "known_error": "In our tests on 40 insulators, half of 110 measured Raman lines were met within 1.4%, and nine in ten within 7%; the line of largest area was the one that is measured strongest in 8 of 10 crystals (whose spectra we took from memory), and no efficiency was set against a measured one."}, "notes": ["Strongest means of largest area. Widths aren't calculated, and a narrow line may stand taller.", "Only a few kinds of bond are examined in naming a mode's motion, so it may also stretch others.", "Stability away from Γ wasn't calculated.", "The values leave out spin–orbit coupling.", "The remaining notes are on the crystal's structure and ground state.", "The gap in r²SCAN is typically 20 to 30% too narrow, by our tests."], "caution": "Some of these results are doubtful; see the notes after them.", "structure": {"cell": {"a": 4.888, "c": 24.153}, "sites": [["Al", "6c", 0, 0, 0.4305], ["Sn", "3a", 0, 0, 0], ["B", "6c", 0, 0, 0.2648], ["O", "3b", 0, 0, 0.5], ["O", "18f", 0.0306, 0.6147, 0.9335]], "relaxed_in": "r²SCAN", "starting_structure": "a calculated one from the Open Quantum Materials Database"}, "values": {"lines_allowed_by_symmetry": 16, "strongest_line_cm-1": 214, "strongest_line_percent_of_area": 19, "strongest_line_efficiency_1e-9_per_cm_per_sr": 8.5, "total_efficiency_1e-9_per_cm_per_sr": 46, "lines": [{"frequency_cm-1": 34, "symmetry": "E", "area_percent_of_strongest": null, "kinetic_energy_and_motion": "O 79%"}, {"frequency_cm-1": 103, "symmetry": "E", "area_percent_of_strongest": 6, "kinetic_energy_and_motion": "Sn 61%, O 25%"}, {"frequency_cm-1": 115, "symmetry": "E", "area_percent_of_strongest": 81, "kinetic_energy_and_motion": "O 87%"}, {"frequency_cm-1": 214, "symmetry": "A1", "area_percent_of_strongest": 100, "kinetic_energy_and_motion": "O 86%; shifts BO₃ groups"}, {"frequency_cm-1": 229, "symmetry": "E", "area_percent_of_strongest": 14, "kinetic_energy_and_motion": "O 84%, Al 16%; turns BO₃ groups"}, {"frequency_cm-1": 288, "symmetry": "E", "area_percent_of_strongest": 6, "kinetic_energy_and_motion": "O 93%"}, {"frequency_cm-1": 374, "symmetry": "A1", "area_percent_of_strongest": 75, "kinetic_energy_and_motion": "O 81%; turns BO₃ groups"}, {"frequency_cm-1": 482, "symmetry": "E", "area_percent_of_strongest": 9, "kinetic_energy_and_motion": "O 51%, Al 46%"}, {"frequency_cm-1": 494, "symmetry": "E", "area_percent_of_strongest": 6, "kinetic_energy_and_motion": "O 53%, Al 43%"}, {"frequency_cm-1": 648, "symmetry": "A1", "area_percent_of_strongest": 59, "kinetic_energy_and_motion": "Al 65%, B 31%"}, {"frequency_cm-1": 713, "symmetry": "E", "area_percent_of_strongest": 47, "kinetic_energy_and_motion": "O 66%, Al 21%; bends BO₃ groups"}, {"frequency_cm-1": 726, "symmetry": "E", "area_percent_of_strongest": 10, "kinetic_energy_and_motion": "O 68%, Al 20%; bends BO₃ groups"}, {"frequency_cm-1": 767, "symmetry": "A1", "area_percent_of_strongest": "<1", "kinetic_energy_and_motion": "B 46%, O 33%, Al 22%; bends BO₃ groups"}, {"frequency_cm-1": 1040, "symmetry": "A1", "area_percent_of_strongest": 23, "kinetic_energy_and_motion": "O 96%; stretches B–O symmetrically"}, {"frequency_cm-1": 1272, "symmetry": "E", "area_percent_of_strongest": 41, "kinetic_energy_and_motion": "B 71%, O 28%; stretches B–O antisymmetrically"}, {"frequency_cm-1": 1277, "symmetry": "E", "area_percent_of_strongest": 63, "kinetic_energy_and_motion": "B 72%, O 28%; stretches B–O antisymmetrically"}], "optical_modes_by_where_symmetry_allows_them": {"Raman": "5A1", "infrared": "6A2", "Raman and infrared": "11E"}, "mean_electronic_permittivity": 2.89}, "ground_state": {"method": "r²SCAN", "program": "dft", "energy_above_hull_meV_per_atom": 118, "magnetic_order": "none"}, "notes_on_the_results": {"notes": ["Its lines under 50 cm⁻¹ aren't counted among the strongest, in the shares or in the efficiencies. They lie close to the laser's own line, and their areas go nearly as the inverse square of an unsure frequency. As calculated, and in percent of the strongest line above 50 cm⁻¹, the area is 1743 at 34 cm⁻¹.", "The line at 115 cm⁻¹ is 81% as strong as the strongest, so a small error could make them change places.", "In the vibration at 214 cm⁻¹, with the largest move of an atom taken as 0.1 Å, the first-order changes of length include −0.01 to +0.02 Å for Al–O (1.68 to 1.78 Å long).", "For the three strongest lines above 50 cm⁻¹, the sites with at least 15% of the kinetic energy are: O2 (86%) in the A1 line at 214 cm⁻¹; O2 (53%) and O1 (35%) in the E line at 115 cm⁻¹; O2 (81%) in the A1 line at 374 cm⁻¹. An element's sites are numbered in the structure's order.", "Polar modes are given at their transverse frequencies, with only the Raman area that is scattered within about 15 cm⁻¹ of those. Their longitudinal and oblique waves scatter at other frequencies, up to 1385 cm⁻¹, and are left out of the lines, the total and the shares."]}, "run_times": {"this_property": ["r²SCAN DFPT Γ-point phonons, permittivity and Born charges with their ground state (12 atoms, 64 k-points, further k-points of its own for the field's response): 27 s on 16 vCPUs (Intel Xeon).", "r²SCAN DFPT Raman tensors and χ⁽²⁾ with their ground state (12 atoms, 4×4×4 k-mesh, further k-points of its own for the field's response): 34 s on 16 vCPUs (Intel Xeon).", "Together these used 16 vCPU-minutes."]}}